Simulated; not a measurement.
{"formula": "ScNiGa2", "space_group": "Cmcm", "property": "phonon spectrum", "method": {"name": "harmonic phonons by finite displacements in r²SCAN", "program": "The DFT code for the forces and phonopy 4.13 for the interpolation, with our own scripts for the force constants and sums", "known_error": "In our tests on crystals that r²SCAN makes metals without moments, the entropy at 298 K was typically 2% from the measured one and at worst 13% too low (13 crystals), the highest optical frequency at Γ, without any longitudinal shift, typically 4% and at worst 14% (14), and the zone's boundary wasn't tested."}, "notes": ["The force constants are from frozen waves at 6 distinct wavevectors, on a superlattice that is at least 8 Å across.", "The electrons are smeared by 0.15 eV, which weakens any anomaly that comes from the Fermi surface.", "On a superlattice under 10 Å across the displacements may be off by 5% or more, since it has few of the long waves on which they rest.", "The sums over the modes are given whether or not the crystal survives to each temperature, and leave out anharmonicity, thermal expansion and the electrons' part.", "The k-points can move a metal's low modes far: in our tests a denser mesh raised one by half in one metal, and made a large imaginary one real in another.", "An instability that the Fermi surface causes between the calculated wavevectors could be missed, as could a weak one to a uniform strain.", "The Debye temperature is that of a Debye spectrum with the same mean frequency, and can lie far from the usual one, which rests on the sound waves.", "The dispersion's lines are in the reciprocal axes of the conventional cell, and run from Γ up to the wave that doubles the primitive cell. A point with * is interpolated, which is least sure for the lowest branches, and can make a real mode imaginary. On a superlattice under 10 Å across, a low mode with * can be off by half or more, as one was in our test of HfVGe.", "Wavevectors q are in the reciprocal axes of the conventional cell. After ≡ comes the shortest equivalent one."], "structure": {"cell": {"a": 4.007, "b": 9.518, "c": 6.415}, "sites": [["Sc", "4c", 0, 0.0749, 0.25], ["Ni", "4c", 0, 0.7931, 0.25], ["Ga", "8f", 0, 0.3619, 0.0504]], "relaxed_in": "r²SCAN", "starting_structure": "a measured one from the Crystallography Open Database"}, "values": {"has_imaginary_modes": false, "highest_frequency_cm-1": 279, "optical_frequencies_at_gamma_cm-1": [114, 119, 125, 146, 155, 158, 159, 170, 185, 191, 197, 204, 205, 224, 224, 234, 238, 244, 244, 255, 261], "frequencies_at_zone_boundary_cm-1": {"q = (1/2, 1/2, 0)": [69, 94, 103, 122, 130, 137, 142, 147, 155, 159, 164, 168, 191, 204, 205, 207, 213, 215, 228, 230, 240, 240, 272, 278], "q = (0, 0, 1/2)": [80, 80, 96, 96, 121, 121, 137, 137, 148, 148, 176, 176, 180, 180, 223, 223, 225, 225, 235, 235, 244, 244, 259, 259], "q = (1, 0, 0) ≡ (0, 1, 0)": [82, 86, 89, 92, 121, 124, 134, 140, 157, 158, 159, 168, 189, 207, 209, 210, 211, 216, 232, 242, 243, 251, 259, 263], "q = (1, 0, 1/2) ≡ (0, 1, 1/2)": [101, 101, 105, 105, 119, 119, 129, 129, 132, 132, 182, 182, 193, 193, 216, 216, 220, 220, 223, 223, 246, 246, 266, 266], "q = (1/2, 1/2, 1/2)": [103, 103, 110, 110, 121, 121, 134, 134, 144, 144, 174, 174, 193, 193, 207, 207, 233, 233, 235, 235, 246, 246, 260, 260]}, "dispersion_cm-1": {"(ζ, 0, 0)": {"ζ = 0": [0, 0, 0, 114, 119, 125, 146, 155, 158, 159, 170, 185, 191, 197, 204, 205, 224, 224, 234, 238, 244, 244, 255, 261], "ζ = 1/4*": [56, 77, 104, 107, 114, 133, 139, 146, 154, 160, 163, 168, 187, 187, 208, 212, 230, 230, 231, 236, 240, 251, 260, 262], "ζ = 1/2*": [81, 82, 95, 129, 130, 145, 146, 146, 147, 155, 167, 175, 185, 197, 205, 208, 214, 217, 229, 229, 238, 242, 271, 279], "ζ = 3/4*": [82, 98, 110, 111, 127, 129, 129, 140, 151, 157, 158, 158, 191, 197, 207, 211, 219, 228, 232, 235, 235, 249, 264, 269], "ζ = 1": [82, 86, 89, 92, 121, 124, 134, 140, 157, 158, 159, 168, 189, 207, 209, 210, 211, 216, 232, 242, 243, 251, 259, 263]}, "(0, ζ, 0)": {"ζ = 0": [0, 0, 0, 114, 119, 125, 146, 155, 158, 159, 170, 185, 191, 197, 204, 205, 224, 224, 234, 238, 244, 244, 255, 261], "ζ = 1/4*": [26, 29, 46, 112, 113, 128, 143, 153, 154, 158, 170, 187, 194, 196, 200, 205, 224, 228, 234, 238, 244, 244, 255, 262], "ζ = 1/2*": [50, 55, 89, 104, 105, 127, 136, 146, 148, 157, 169, 188, 193, 194, 202, 208, 221, 228, 233, 242, 243, 244, 256, 262], "ζ = 3/4*": [69, 76, 96, 98, 122, 124, 127, 140, 148, 157, 168, 174, 190, 202, 207, 210, 217, 220, 232, 243, 243, 248, 258, 263], "ζ = 1": [82, 86, 89, 92, 121, 124, 134, 140, 157, 158, 159, 168, 189, 207, 209, 210, 211, 216, 232, 242, 243, 251, 259, 263]}, "(0, 0, ζ)": {"ζ = 0": [0, 0, 0, 114, 119, 125, 146, 155, 158, 159, 170, 185, 191, 197, 204, 205, 224, 224, 234, 238, 244, 244, 255, 261], "ζ = 1/8*": [22, 26, 33, 114, 117, 127, 146, 152, 156, 160, 166, 186, 189, 201, 201, 209, 222, 222, 236, 243, 244, 244, 255, 260], "ζ = 1/4*": [44, 52, 65, 110, 115, 131, 141, 146, 156, 157, 163, 182, 187, 191, 210, 218, 220, 222, 238, 240, 242, 252, 256, 256], "ζ = 3/8*": [64, 76, 87, 106, 111, 131, 133, 145, 145, 156, 169, 175, 184, 185, 219, 220, 223, 226, 236, 237, 240, 250, 258, 258], "ζ = 1/2": [80, 80, 96, 96, 121, 121, 137, 137, 148, 148, 176, 176, 180, 180, 223, 223, 225, 225, 235, 235, 244, 244, 259, 259]}}, "density_of_states": {"bin_width_cm-1": 20, "percent_of_modes": [0, 0, 1, 3, 7, 8, 12, 12, 7, 9, 12, 15, 9, 7]}, "mean_frequency_cm-1": 178, "mean_frequency_by_element_cm-1": {"Sc": 195, "Ni": 188, "Ga": 165}, "debye_temperature_of_the_mean_frequency_K": 342, "widest_gap_cm-1": 0, "zero_point_energy_meV_per_atom": 33.1, "vibrational_free_energy_meV_per_atom": {"50 K": 33, "100 K": 30, "200 K": 14, "298 K": -14, "600 K": -140, "1000 K": -367}, "vibrational_entropy_J_per_K_mol_atoms": {"50 K": 2.1, "100 K": 9.1, "200 K": 22.0, "298 K": 31.1, "600 K": 47.9, "1000 K": 60.5}, "isochoric_heat_capacity_J_per_K_mol_atoms": {"50 K": 5.5, "100 K": 14.9, "200 K": 21.6, "298 K": 23.3, "600 K": 24.5, "1000 K": 24.8}, "isochoric_specific_heat_at_298_K_J_per_g_K": 0.384, "mean_on_site_force_constant_N_per_m": {"Sc": 106, "Ni": 133, "Ga": 126}, "rms_displacement_along_one_axis_at_298_K_Å": {"Sc": 0.08, "Ni": 0.077, "Ga": 0.079}, "rms_displacement_along_one_axis_at_0_K_Å": {"Sc": 0.046, "Ni": 0.042, "Ga": 0.041}, "rms_displacement_by_axis_at_298_K_Å": {"Sc": {"a": 0.079, "b": 0.077, "c": 0.084}, "Ni": {"a": 0.071, "b": 0.078, "c": 0.081}, "Ga": {"a": 0.08, "b": 0.085, "c": 0.07}}}, "ground_state": {"method": "r²SCAN", "program": "dft", "energy_above_hull_meV_per_atom": 0, "magnetic_order": "none"}, "notes_on_the_results": {"notes": ["The zone's boundary is listed only where a wave doubles the cell. The softest mode there has 60% of its kinetic energy on Ga, 30% on Ni and 10% on Sc.", "The spectrum has no gap wider than 6 cm⁻¹."]}, "run_times": {"this_property": ["r²SCAN single point (8 atoms, 768 k-points): 23 s on 4 vCPUs (AMD EPYC).", "r²SCAN single point, 33 runs: from 22 s (8 atoms, 768 k-points) to 76 s (16 atoms, 384 k-points) on 16 vCPUs (AMD EPYC), summing to 24 min.", "phonopy, phonon spectrum and thermal properties from given force constants (8 atoms): 2 s on 4 vCPUs (AMD EPYC).", "phonopy, phonon density of states from given force constants (8 atoms): 2 s on 4 vCPUs (AMD EPYC).", "phonopy, phonon dispersion from given force constants (8 atoms): 2 s on 4 vCPUs (AMD EPYC).", "Together these used 6.3 vCPU-hours."]}}